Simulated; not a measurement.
{"formula": "Hf6PtIn2", "space_group": "P-62m", "property": "electric field gradients and quadrupole couplings", "method": {"name": "r²SCAN", "program": "dft", "known_error": "These runs use's own PAW data, which differ from the ground state's."}, "notes": ["The gradients are for atoms at rest. Vzz is the tensor's principal value of largest size. A coupling is the size of eQVzz/h, for the isotope's tabulated quadrupole moment Q (Stone, IAEA, INDC(NDS)-0833, 2021). A site's number counts its element's sites in the structure's order.", "Spin–orbit coupling is left out, which can move the gradients at and beside Hf, Pt and In. In our tests it moved some heavy elements' by next to nothing, and Bi's in Bi₂Se₃ by over half.", "We haven't compared a gradient at Pt with measurement, so the known error doesn't cover it."], "caution": "Some of these results are doubtful; see the notes after them.", "values": {"sites": {"Hf1": {"Vzz_1e21_V_per_m2": 18.2, "asymmetry": 0.92, "isotope": "177Hf", "quadrupole_coupling_size_MHz": 1480, "highest_NQR_line_MHz": 288}, "Hf2": {"Vzz_1e21_V_per_m2": -10.9, "asymmetry": 0.78, "isotope": "177Hf", "quadrupole_coupling_size_MHz": 892, "highest_NQR_line_MHz": 179}, "Pt": {"Vzz_1e21_V_per_m2": 47.4, "asymmetry": 0.0, "Vzz_axis": "along c"}, "In": {"Vzz_1e21_V_per_m2": 17.7, "asymmetry": 0.0, "isotope": "115In", "quadrupole_coupling_size_MHz": 330, "highest_NQR_line_MHz": 54.9}}}, "structure": {"cell": {"a": 8.076, "c": 3.411}, "sites": [["Hf", "3f", 0.3926, 0, 0], ["Hf", "3g", 0.7421, 0, 0.5], ["Pt", "1a", 0, 0, 0], ["In", "2d", "1/3", "2/3", 0.5]], "relaxed_in": "r²SCAN", "starting_structure": "a calculated one from the Alexandria database"}, "ground_state": {"method": "r²SCAN", "program": "dft", "energy_above_hull_meV_per_atom": 0, "magnetic_order": "none"}, "notes_on_the_results": {"notes": ["By Löwdin's projections in the DFT code, Pt's d orbitals hold 8.76 electrons, and dxy + dx²−y² − (dxz + dyz)/2 − dz² is −0.02, with z along the axis of Vzz. These counts move charge from anions to cations, so they compare only between sites with like neighbours, and to about 0.03 electron. A positive imbalance makes Vzz more positive, but uneven p orbitals, which aren't counted, often outweigh it.", "The gradient at Pt is what is left of large parts that cancel.", "At Hf1, Hf2 and In, a coarser mesh of k-points may change the gradient by up to a quarter, or by 0.04 × 10²¹ V/m² where it is small.", "Where the asymmetry is near 1, Vzz's sign and axis say little."]}, "run_times": {"this_property": ["r²SCAN single point with electric field gradients (9 atoms, 2,400 k-points): 70 s on 4 vCPUs (Intel Xeon).", "r²SCAN single point with electric field gradients on a coarser k-mesh as a check (9 atoms, 1,216 k-points): 2.3 min on 4 vCPUs (Intel Xeon).", "r²SCAN single point (9 atoms, 540 k-points): 75 s on 4 vCPUs (AMD EPYC).", "Together these used 19 vCPU-minutes."]}}